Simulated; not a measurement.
{"formula": "LiAcZr2N4", "space_group": "Cmcm", "property": "electric field gradients and quadrupole couplings", "method": {"name": "r²SCAN", "program": "dft", "known_error": "In our tests on 74 crystals, 83 quadrupole couplings of various elements lay typically 10% from the measured ones, and within 25% four times in five, though small ones can be far off."}, "notes": ["The gradients are for atoms at rest. Vzz is the tensor's principal value of largest size. A coupling is the size of eQVzz/h, for the isotope's tabulated quadrupole moment Q (Stone, IAEA, INDC(NDS)-0833, 2021). A site's number counts its element's sites in the structure's order.", "We haven't compared a gradient at Ac with measurement, so the known error doesn't cover it.", "The values leave out spin–orbit coupling."], "caution": "Some of these results are doubtful; see the notes after them.", "structure": {"cell": {"a": 3.365, "b": 11.041, "c": 11.225}, "sites": [["Li", "4c", 0, 0.1649, 0.25], ["Ac", "4c", 0, 0.8969, 0.25], ["Zr", "8f", 0, 0.3643, 0.557], ["N", "4a", 0, 0, 0], ["N", "4c", 0, 0.5725, 0.25], ["N", "8f", 0, 0.2599, 0.1063]], "relaxed_in": "r²SCAN", "starting_structure": "a calculated one from the Alexandria database"}, "values": {"sites": {"Li": {"Vzz_1e21_V_per_m2": 0.065, "asymmetry": 0.99, "isotope": "7Li", "quadrupole_coupling_size_MHz": 0.063, "highest_NQR_line_MHz": 0.036}, "Ac": {"Vzz_1e21_V_per_m2": -22.1, "asymmetry": 0.46}, "Zr": {"Vzz_1e21_V_per_m2": -5.41, "asymmetry": 0.68, "isotope": "91Zr", "quadrupole_coupling_size_MHz": 23.0, "highest_NQR_line_MHz": 6.42}, "N1": {"Vzz_1e21_V_per_m2": -2.04, "asymmetry": 0.34, "Vzz_axis": "at 46° to its shortest bond (to Zr)", "isotope": "14N", "quadrupole_coupling_size_MHz": 1.01, "highest_NQR_line_MHz": 0.843}, "N2": {"Vzz_1e21_V_per_m2": 1.35, "asymmetry": 0.06, "Vzz_axis": "along b", "isotope": "14N", "quadrupole_coupling_size_MHz": 0.668, "highest_NQR_line_MHz": 0.51}, "N3": {"Vzz_1e21_V_per_m2": -1.66, "asymmetry": 0.72, "Vzz_axis": "towards a neighbouring Li", "isotope": "14N", "quadrupole_coupling_size_MHz": 0.823, "highest_NQR_line_MHz": 0.764}}}, "ground_state": {"method": "r²SCAN", "program": "dft", "energy_above_hull_meV_per_atom": 0, "magnetic_order": "none"}, "notes_on_the_results": {"notes": ["By Löwdin's projections, N1's p orbital along the axis of Vzz holds 1.46 electrons, and the two across it 1.39 each on average; N2's p orbital along the axis of Vzz holds 1.39 electrons, and the two across it 1.46 each on average; N3's p orbital along the axis of Vzz holds 1.48 electrons, and the two across it 1.40 each on average. These counts move charge from anions to cations, so they compare only between sites with like neighbours, and to about 0.03 electron. In our tests an imbalance of under 0.2 electron followed the gradient poorly.", "Where the asymmetry is near 1, Vzz's sign and axis say little.", "The remaining notes are on the crystal's structure and ground state.", "In r²SCAN, a gap as narrow as this crystal's is often half the real one, or less."]}, "run_times": {"this_property": ["r²SCAN single point with electric field gradients (16 atoms, 192 k-points): 31 s on 4 vCPUs (Intel Xeon).", "r²SCAN single point (16 atoms, 192 k-points): 44 s on 4 vCPUs (Intel Xeon).", "Together these used 5.0 vCPU-minutes."]}}